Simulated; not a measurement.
{"formula": "ZrTiO4", "space_group": "P1", "property": "band gap", "method": {"name": "HSE06, without phonons or spin–orbit coupling, but for the values that name the coupling", "program": "dft"}, "notes": ["Coordinates of k are in the reciprocal axes of the conventional cell."], "values": {"band_gap_eV": 4.41, "gap_type": "direct", "valence_top_at": "zone-boundary point k = (0, 0, 0.5)", "conduction_bottom_at": "zone-boundary point k = (0, 0, 0.5)", "least_direct_gap_eV": 4.41, "band_gap_with_spin_orbit_eV": 4.4}, "measured": ["Measured on ZrTiO4 (alloy, Pbcn): band gap 3.65 eV (diffuse reflectance at room temperature)."], "structure": {"cell": {"a": 4.911, "b": 5.388, "c": 10.003, "alpha": 94.71, "beta": 92.35, "gamma": 91.24}, "sites": [["Zr", "1a", 0, 0, 0], ["Zr", "1a", 0.0195, 0.0175, 0.5007], ["Zr", "1a", 0.4355, 0.5023, 0.0041], ["Zr", "1a", 0.9476, 0.5771, 0.7197], ["Ti", "1a", 0.4733, 0.4774, 0.4781], ["Ti", "1a", 0.4937, 0.1166, 0.7422], ["Ti", "1a", 0.521, 0.0763, 0.2339], ["Ti", "1a", 0.9761, 0.5894, 0.2366], ["O", "1a", 0.1769, 0.6933, 0.8917], ["O", "1a", 0.177, 0.332, 0.1395], ["O", "1a", 0.2146, 0.665, 0.3951], ["O", "1a", 0.2295, 0.8802, 0.6532], ["O", "1a", 0.237, 0.3634, 0.6153], ["O", "1a", 0.2344, 0.1975, 0.8783], ["O", "1a", 0.2722, 0.8297, 0.145], ["O", "1a", 0.3112, 0.1639, 0.3842], ["O", "1a", 0.6568, 0.1758, 0.0735], ["O", "1a", 0.6657, 0.4201, 0.8334], ["O", "1a", 0.7102, 0.411, 0.3192], ["O", "1a", 0.7238, 0.2316, 0.594], ["O", "1a", 0.7392, 0.7099, 0.556], ["O", "1a", 0.7397, 0.9183, 0.8191], ["O", "1a", 0.7855, 0.6845, 0.081], ["O", "1a", 0.7993, 0.9164, 0.3145]], "relaxed_in": "r²SCAN", "starting_structure": "a calculated one from the Alexandria database"}, "ground_state": {"method": "r²SCAN", "program": "dft", "energy_above_hull_meV_per_atom": 21, "band_gap_eV": 3.19, "magnetic_order": "none"}, "notes_on_the_results": {"notes": ["The conduction bands are as low at a point near k = (0.03, −0.1, 0.29), to within 0.01 eV.", "The gap with spin–orbit coupling is HSE06's, less the 0.01 eV that the coupling takes from the gap in r²SCAN on this structure.", "The remaining notes are on the crystal's structure and ground state.", "Another structure of this formula, one from Alexandria in space group P2/c, lies 17 meV per atom below the crystal."], "on_the_method": {"known_error": "In our tests on 35 oxides of early transition metals to which it gave over 4 eV, HSE06's gap was always wider than the measured one, mostly an edge of absorption, by 1.0 eV on average."}}, "run_times": {"this_property": ["HSE06 single point with band energies (24 atoms, 24 k-points, bands at 5 k-points): 50 s on 16 vCPUs (AMD EPYC).", "r²SCAN+SOC single point with band energies (24 atoms, 40 k-points, with a search for the band edges over many further k-points): 80 s on 16 vCPUs (AMD EPYC).", "Together these used 35 vCPU-minutes.", "Of these, the runs added for a study of the band edges with spin–orbit coupling (methods run: r²SCAN+SOC) used 21 vCPU-minutes.", "A calculation may also rest on runs that weren't added for it."]}}